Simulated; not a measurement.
{"formula": "CaFe2AsP", "space_group": "I4mm", "property": "plasma frequency and Fermi velocity", "method": {"name": "r²SCAN", "program": "The DFT code and BoltzTraP2 26.3.1", "known_error": "In our tests on 28 metals, its plasma frequencies missed the measured ones by 13% in the median and were mostly too high, most of all in the magnets Fe and FeSn, at 1.7 and 2.6 times the measured."}, "notes": ["BoltzTraP2 interpolated the bands from 1326 irreducible k-points. The sums over the Fermi surface are at 300 K, without spin–orbit coupling, averaged over magnetic domains. The plasma frequency is Drude's, unscreened. All electrons are taken to have one mean free path λ, which isn't calculated. Correlations that make electrons heavier are left out.", "These are the figures of the magnetic order that is given, and can change much with that order.", "The remaining notes are on the crystal's structure and ground state.", "r²SCAN puts the magnetic metals Cr, Fe and Co too low in energy beside many of their compounds, so one that has been made can seem unstable, most of all where that element is among its competing phases.", "In square sheets of Fe in tetrahedra, r²SCAN gives moments that are too large, and often a gap. Real crystals with such sheets are mostly metals, with smaller moments or, as in FeSe and LiFeAs, no magnetic order.", "r²SCAN can give a metal moments that are too large, or that the real one lacks, and can choose the wrong order."], "caution": "Some of these results are doubtful; see the notes after them.", "structure": {"cell": {"a": 3.843, "c": 11.767}, "sites": [["Ca", "2a", 0, 0, 0], ["Fe", "4b", 0, 0.5, 0.239], ["As", "2a", 0, 0, 0.3621], ["P", "2a", 0, 0, 0.6343]], "relaxed_in": "r²SCAN", "starting_structure": "a calculated one from the Open Quantum Materials Database"}, "values": {"plasma_frequency_eV": 1.32, "rms_fermi_velocity_1e5_m_per_s": 2.83, "resistivity_times_mean_free_path_1e-16_ohm_m2": 91.0, "lowest_plasma_frequency_eV": 1.19, "highest_plasma_frequency_eV": 1.54, "resistivity_times_mean_free_path_along_best_axis_1e-16_ohm_m2": 86.1, "resistivity_times_mean_free_path_along_worst_axis_1e-16_ohm_m2": 93.7}, "ground_state": {"method": "r²SCAN", "program": "dft", "energy_above_hull_meV_per_atom": 47, "magnetic_order": "antiferromagnetic"}, "notes_on_the_results": {"notes": ["The plasma frequency is 1.19 eV in the ab plane and 1.54 along c, with a root mean square of 1.32. On their own k-mesh, these sums have 0.14 states per eV and atom at the Fermi level.", "The resistivity times λ is 93.7 × 10⁻¹⁶ Ω m² in the ab plane and 86.1 along c, with a harmonic mean of 91.0.", "In this method it has few carriers, whose number rests on a slight overlap of the bands, so these figures are only rough.", "The remaining notes are on the crystal's structure and ground state.", "In its magnetic order, a distortion strains the crystal by up to 1.8%, which is averaged out in the structure that is given."]}, "run_times": {"this_property": ["r²SCAN single point with band energies, 8 runs (10 atoms, 504 k-points, spin-polarised): from 22 s (bands at 83 k-points) to 66 s (bands at 320 k-points) on 16 vCPUs (AMD EPYC), summing to 6.8 min.", "BoltzTraP2, band interpolation and Boltzmann transport, 4 runs (10 atoms, 8 bands): from 3 s (83 irreducible k-points) to 9 s (1,326 irreducible k-points) on 4 vCPUs (AMD EPYC), summing to 19 s.", "Together these used 1.8 vCPU-hours."]}}